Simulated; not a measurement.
{"formula": "CoSb2O6", "space_group": "P4_2/mnm", "property": "the elastic constants, and the bulk, shear and Young's moduli, in a hybrid", "method": {"name": "small strains in a hybrid, starting from the crystal as relaxed in PBE0", "program": "dft", "run_in": "PBE0", "as_run": ["The DFT code strained the relaxed crystal in PBE0. Its stresses aren't corrected for its coarse k-mesh, since we make no such correction for a magnetic insulator."], "in_general": "The crystal is strained slightly along each independent direction, in the hybrid that relaxed it and its own magnetic order. Each cell's atoms are relaxed on a coarse k-mesh, and r²SCAN's change of stress on a fine one corrects for that, except in a magnetic or correlated insulator, or where a strain nearly closes r²SCAN's gap. The moduli are Hill's means at 0 K. The DFT code relaxes the crystal and each strained cell's atoms, and gives the stresses. Our own scripts combine them and fit the constants."}, "notes": ["The DFT code strained the relaxed crystal in PBE0. Its stresses aren't corrected for its coarse k-mesh, since we make no such correction for a magnetic insulator."], "values": {"bulk_modulus_in_GPa": 203, "shear_modulus_in_GPa": 102, "Young's_modulus_in_GPa": 263}, "structure": {"cell": {"a": 4.665, "c": 9.283}, "sites": [["Co", "2a", 0, 0, 0], ["Sb", "4e", 0, 0, 0.3321], ["O", "4f", 0.3114, 0.3114, 0], ["O", "8j", 0.3008, 0.3008, 0.3261]], "relaxed_in": "PBE0", "starting_structure": "a measured one from the Crystallography Open Database"}, "notes_on_the_results": {"notes": ["Elastic constants in GPa (atoms relaxed under strains of about 1%, x along a and y in the plane of a and b, averaged over magnetic domains): C₁₁ = 262, C₁₂ = 164, C₁₃ = 142, C₃₃ = 435, C₄₄ = 98.5, C₆₆ = 195.", "A polycrystal, by Hill's mean: bulk modulus 203 GPa, shear modulus 102 GPa, Young's modulus 263 GPa, Poisson's ratio 0.28."]}, "run_times": {"this_calculation": ["PBE0 relaxation in a fixed cell for the elastic constants, 7 runs (36 atoms, 12 k-points, spin-polarised): from 56 s (2 steps) to 5.2 min (5 steps) on 16 vCPUs, summing to 21 min."]}}